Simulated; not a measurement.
{"formula": "SnSe", "space_group": "Cmcm", "property": "infrared spectrum", "method": {"name": "r²SCAN+rVV10, from the harmonic vibrations at Γ and the Born charges, with the response to a field in r²SCAN", "program": "dft", "known_error": "In our tests of r²SCAN on 200 measured infrared and Raman lines of 41 crystals, half of the frequencies were within 1.6% and nine in ten within 7%, soft ones worst, but no intensity was compared with a measurement."}, "notes": ["By symmetry, the optical modes are 2Ag + 2B1g + 2B3g, seen in Raman spectra alone; and B1u + B2u + B3u, seen in infrared spectra alone.", "The lines are at their harmonic, transverse frequencies, and a negative one is imaginary. Stability away from Γ wasn't calculated. Intensities are areas, averaged over directions and for a mole of the formula as it's written. A relative one has the largest as 100, and is null where symmetry forbids the line. Brackets give the direction of the field that is absorbed. Only the main shares of the kinetic energy are given. A line with no motion named may still stretch bonds.", "The values leave out spin–orbit coupling.", "The remaining notes are on the crystal's structure and ground state.", "A real form can lie above another if it is made at high pressure or temperature. DFT can also misrank two forms, as r²SCAN puts rutile above anatase, and hcp Co above bcc."], "caution": "Some of these results are doubtful; see the notes after them.", "structure": {"cell": {"a": 4.249, "b": 11.787, "c": 4.224}, "sites": [["Sn", "4c", 0, 0.1252, 0.25], ["Se", "4c", 0, 0.3547, 0.25]], "relaxed_in": "r²SCAN+rVV10", "starting_structure": "a calculated one from the Materials Project"}, "values": {"infrared_active_lines": 3, "strongest_line_cm-1": null}, "ground_state": {"method": "r²SCAN+rVV10", "program": "dft", "energy_above_hull_meV_per_atom": 20, "magnetic_order": "none"}, "notes_on_the_results": {"notes": ["In r²SCAN+rVV10 the gap is only 0.29 eV, under the 0.3 eV that we ask of an infrared spectrum. So the spectrum's numbers are only as calculated, and the instability is unsure too. None but the number of lines counts as a value.", "The mode at 66i cm⁻¹ would give the strongest line if its frequency were real. The second strongest line, at 49i cm⁻¹, is 94% as strong as the strongest, so a small error could make them change places.", "The Born charges, as means over directions and each element's atoms, are 4.91 for Sn and −4.91 for Se.", "An imaginary frequency means that in r²SCAN+rVV10 the crystal would distort along that vibration. Moving the atoms along the vibration at 66i cm⁻¹ would lower the space group to Cmc2_1.", "The remaining notes are on the crystal's structure and ground state.", "The crystal lies 20 meV per atom above another structure of this formula, one from the Materials Project in space group Pnma.", "In r²SCAN+rVV10, a gap as narrow as this crystal's is often half the real one, or less."]}, "run_times": {"this_property": ["r²SCAN+rVV10 finite-difference Γ-point phonons with their ground state (4 atoms, 420 k-points): 52 s on 16 vCPUs (AMD EPYC).", "r²SCAN DFPT permittivity and Born charges with their ground state (4 atoms, 420 k-points, 2,240-point k-mesh for the field's response in a reduced basis): 4.2 min on 16 vCPUs (AMD EPYC).", "Together these used 80 vCPU-minutes."]}}